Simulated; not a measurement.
{"formula": "Y2NiIr", "space_group": "Amm2", "property": "Bader charges", "method": {"name": "r²SCAN, with Bader's analysis of the density", "program": "our DFT code", "known_error": "In our tests on over 100 crystals, our DFT code's and VASP's mean charges of an element differed by 0.01 e in the median, and by about 0.3 e at most, in perchlorates, where our DFT code's match a calculation with all the electrons."}, "notes": ["A Bader charge is not an oxidation state: in a salt it's usually smaller, and in an alloy it also counts how the atoms share the space.", "Our own script averages the atoms' charges, and gives any maximum of the density on a bond between two like atoms of a non-metal or metalloid to those atoms.", "Electrons between the atoms, as in an electride, count as an atom's unless the density has a maximum there.", "The values leave out spin–orbit coupling."], "caution": "The crystal's structure or ground state is in some doubt; see the notes after the results.", "values": {"mean_charges_e": {"Y": 1.61, "Ni": -1.19, "Ir": -2.04}, "mean_basin_volumes_Å3": {"Y": 16.0, "Ni": 21.9, "Ir": 29.5}}, "structure": {"cell": {"a": 4.041, "b": 3.931, "c": 10.496}, "sites": [["Y", "2a", 0, 0, 0], ["Y", "2b", 0.5, 0, 0.2866], ["Ni", "2a", 0, 0, 0.7158], ["Ir", "2b", 0.5, 0, 0.5717]], "relaxed_in": "r²SCAN", "starting_structure": "a calculated one from the Alexandria database"}, "ground_state": {"method": "r²SCAN", "program": "our DFT code", "energy_above_hull_meV_per_atom": 22, "magnetic_order": "none"}, "notes_on_the_results": {"notes": ["The remaining notes are on the crystal's structure and ground state.", "Another structure of this formula, one from OQMD in space group P2_1/m, lies 16 meV per atom below the crystal."]}, "run_times": {"this_property": ["Our DFT code, r²SCAN single point with Bader charges (4 atoms, 2,646 k-points): 85 s on 4 vCPUs (Intel Xeon)."]}}